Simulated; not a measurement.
{"subject": "Diffusion of one P adatom on bare Si(100), with buckled dimers (p(2×2))", "series": ["Adatoms on bare Si(100), with buckled dimers (p(2×2)), in which the adatom changes", "P adatoms on bare faces of compounds and semiconductors, in which the substrate changes"], "substrate": "The cell has H₁₆Si₅₆ and one adatom, in 10.87 × 10.87 Å at 90°, and is 24.7 Å high. The slab was cut from the bulk crystal, with 7 atomic layers and an H-capped back. The lowest 2 layers and their H are held. Its lattice constants are r²SCAN+rVV10's. The p(2×2) buckling stands in for the real face's closely related c(4×2). The clean slab was relaxed in each semilocal method, also from one random shake, which found nothing lower by over 0.02 eV.", "method": {"r²SCAN+rVV10": "Plane-wave PAW in the DFT code, with a cutoff of 510 eV (the middle of a smooth one), 2 × 2 k-points shifted off Γ, Gaussian smearing of 0.01 eV extrapolated to zero, and a dipole correction. Spin is collinear, with a free moment. Each site and saddle is converged to 0.03 eV/Å on DFT's own forces, and each saddle's DFT curvature along its path is negative or nearly zero, unless a doubt says otherwise. Forces had an SCF tolerance of 1e-6 eV an atom, which is looser than the default. Each energy had the default, and the program's search for lower electronic states.", "rev-vdW-DF2": "Converged in the same way in the same cell, with a cutoff of 510 eV. Its points began at r²SCAN+rVV10's, and it had no search of its own for other sites or paths.", "PBEsol": "Converged in the same way in the same cell, with a cutoff of 510 eV. r²SCAN+rVV10's points didn't give its barriers, so it had a search of its own, from those paths.", "HSE06+D3(BJ)": "Single points on r²SCAN+rVV10's structures, at 510 eV, with the search for lower electronic states. D3 has its published weights, under which its coefficients can jump along a path, so the barriers are HSE06's without it. Only each route's highest saddle was repeated.", "search": "The learned potential PET-MAD-S v1.6.0, corrected to this case's 514 r²SCAN+rVV10 points, proposed the structures. From 17 unlike places it found 34 sites and traced 245 paths between sites. Exchange with the surface's atoms isn't covered. Every energy here is DFT's, but which sites a saddle joins, and the stability of each point in other directions, rest on that corrected potential. Routes that stop at a minimum beneath the surface weren't sought.", "left_out": "The energies have no zero-point or thermal part, and no spin–orbit coupling. The cell is neutral, and the surface has no defects but those named."}, "known_errors": ["Against 87 measured barriers on flat faces, mostly of metals, r²SCAN+rVV10's median error is 26% (0.08 eV), more often too high than too low, which misses our mark of 20%. Between cases that share an adatom or a substrate and differ by over 0.1 eV, it has the right order in 169 of 186 pairs, with a mean error of 47% of the mean difference. The measurements have errors too, and those of different laboratories sometimes differ severalfold. Only 9 of them aren't on metals (Ge(001), Si(001), TiO2(110), graphene), and there the median error is 31% (0.09 eV), or 26% in PBEsol.", "Against 26 measured adsorption energies of metal atoms, nearly all on metals, r²SCAN+rVV10's median error is 26% (0.53 eV; always guessing the measured median gives 15%), and it binds too strongly in 21. That misses our mark of 10%.", "A harder search from other starts, begun on another potential, was made for 19 random cases of this sort (4 slower ones, on the less symmetric faces above all, had not ended, and may do worse). It changed 1 of 18 barriers by over 0.03 eV (+0.12 eV), and 3 more had a value in only one of the searches. Rearranged structures are only met by chance, and it met one over 0.1 eV below the usual search's lowest in 4 of those cases. In one its lowest site was 0.1 eV (3%) lower.", "Thicker or wider slabs of this sort weren't tried with an adatom."], "meanings": "An adsorption energy is from the clean slab and the free atom, and is negative where the atom binds. A barrier for hopping is the highest saddle on the lowest route that was found from the adatom's lowest site to a copy of it, less that site's energy. A structure counts as rearranged, and not as a site, if an atom of the slab has left its place, or if the adatom lies over 2 Å below where it would touch the slab from above (by covalent radii).", "doubts": ["Some of these results are doubtful; see the notes after them."], "energies_eV": {"barrier for hopping, in the easiest direction": {"r²SCAN+rVV10": 1.103, "rev-vdW-DF2": 1.019, "PBEsol": 0.981, "HSE06": 1.1}, "adsorption energy": {"r²SCAN+rVV10": -3.981, "rev-vdW-DF2": -3.883, "PBEsol": -4.314, "HSE06+D3(BJ)": -3.954}, "adsorption energy in the rearranged structure": {"r²SCAN+rVV10": -4.369}}, "not_found": ["r²SCAN+rVV10 has no barrier for hopping in any other direction, as it didn't converge on a saddle at the top of the path.", "PBEsol has no barrier for hopping in any other direction, as its search was stopped before it had converged both the site and the saddle."], "agreement_between_methods": ["The barrier for hopping spans 0.122 eV among these 4 methods, or 12% of their mean size.", "The adsorption energy spans 0.431 eV among these 4 methods, or 11% of their mean size.", "They agree on the sign of each energy that more than one of them gives."], "rates_per_second": {"about": "At 25, 100, 250 and 400 °C, for crossing one copy of that saddle from the site that its barrier counts from, by transition-state theory with no tunnelling or recrossing. Every method takes r²SCAN+rVV10's prefactors, which treat the adatom alone, on a held slab, as a quantum harmonic oscillator. The prefactors haven't been checked against measurements, and an error of 0.1 eV in a barrier changes a rate 49-fold at 25 °C and 5.6-fold at 400 °C.", "hopping, in the easiest direction": {"prefactor": "1.2e13, 1.1e13, 1.1e13, 1.1e13 (from vibrations of 6.4, 8.2 and 10.6 THz at the site, and 5.8 and 9.1 THz across the saddle)", "r²SCAN+rVV10": "2.7e-6, 1.4e-2, 2.6e2, 5.9e4", "rev-vdW-DF2": "7.0e-5, 1.9e-1, 1.7e3, 2.5e5", "PBEsol": "3.1e-4, 6.3e-1, 3.9e3, 4.8e5", "HSE06": "3.0e-6, 1.6e-2, 2.7e2, 6.2e4", "fastest_over_slowest": "1.2e2, 44, 15, 8.2"}}, "routes_in_r²SCAN+rVV10": {"barrier for hopping, in the easiest direction": "The route runs along the dimer rows. On the corrected potential the route has 11 moves, of 0.1, 0.9, 2.4, 0.1, 2.9, 0.0, 0.9, 2.4, 0.1, 2.9 and 0.1 Å, and advances by (-5.5, -5.5) Å. A move of under 0.3 Å is the surface's own rearrangement, such as a dimer's flip."}, "sites_and_saddles_in_r²SCAN+rVV10": {"lowest site": {"nearest_neighbours_A": "2 Si at 2.27, 1 Si at 2.29", "height_over_the_clean_slab's_outermost_atom_A": 0.49, "most_displaced_atom_of_the_slab": "Si, by 0.55 Å", "adatom's_Bader_charge_e": -1.25, "adatom's_Hirshfeld_moment_muB": 0.0, "cell's_moment_muB": 1.0, "highest_filled_and_lowest_empty_level_at_the_sampled_k_points_from_the_vacuum_eV": {"r²SCAN+rVV10": [-5.15, -4.72], "HSE06+D3(BJ)": [-5.3, -4.56]}, "atoms_around_the_adatom_A": "P 0.00 0.00 0.00; Si 0.11 -0.09 -2.26; Si 2.02 0.50 -0.90; Si -0.38 -2.07 -0.90; Si -1.32 1.37 -3.37; Si 1.17 -3.81 -0.44; Si 3.78 -1.05 -0.90; Si 1.56 -1.53 -3.47; Si -2.46 -2.84 -1.86"}, "saddle of the hop in the easiest direction": {"energy_over_the_lowest_site_eV": 1.103, "nearest_neighbours_A": "1 Si at 2.29, 1 Si at 2.38", "height_over_the_clean_slab's_outermost_atom_A": 1.29, "most_displaced_atom_of_the_slab": "Si, by 0.84 Å", "adatom's_Hirshfeld_moment_muB": 0.07, "cell's_moment_muB": 1.0, "highest_filled_and_lowest_empty_level_at_the_sampled_k_points_from_the_vacuum_eV": {"r²SCAN+rVV10": [-5.2, -4.67], "HSE06+D3(BJ)": [-5.34, -4.52]}, "adatom's_rough_share_of_the_motion_along_the_path": 0.56, "atoms_around_the_adatom_A": "P 0.00 0.00 0.00; Si 1.32 0.70 -1.73; Si -1.07 -1.46 -1.54; Si -0.21 2.41 -1.86; Si 0.51 -0.90 -3.16; Si -2.96 -0.05 -1.68; Si -2.11 1.69 -2.94"}, "other site 1": {"energy_over_the_lowest_site_eV": 0.055, "nearest_neighbours_A": "2 Si at 2.27, 1 Si at 2.30", "height_over_the_clean_slab's_outermost_atom_A": 0.48, "most_displaced_atom_of_the_slab": "Si, by 0.94 Å, with its neighbours 1 Si at 2.35, 1 Si at 2.36, 1 Si at 2.38 Å", "adatom's_Bader_charge_e": -1.27, "adatom's_Hirshfeld_moment_muB": 0.0, "cell's_moment_muB": 1.0, "highest_filled_and_lowest_empty_level_at_the_sampled_k_points_from_the_vacuum_eV": {"r²SCAN+rVV10": [-5.12, -4.56]}, "atoms_around_the_adatom_A": "P 0.00 0.00 0.00; Si 0.02 -0.18 -2.26; Si 2.07 0.28 -0.87; Si -0.61 -2.02 -0.90; Si -1.39 1.30 -3.36; Si 1.02 -3.72 -0.86; Si 3.86 -1.18 -0.47; Si 2.74 2.37 -1.87; Si 1.53 -1.56 -3.46"}, "other site 2": {"energy_over_the_lowest_site_eV": 0.131, "nearest_neighbours_A": "1 Si at 2.27, 2 Si at 2.28", "height_over_the_clean_slab's_outermost_atom_A": 0.49, "most_displaced_atom_of_the_slab": "Si, by 0.98 Å, with its neighbours 1 Si at 2.35, 1 Si at 2.37, 1 Si at 2.38 Å", "adatom's_Bader_charge_e": -1.27, "adatom's_Hirshfeld_moment_muB": 0.0, "cell's_moment_muB": 1.0, "highest_filled_and_lowest_empty_level_at_the_sampled_k_points_from_the_vacuum_eV": {"r²SCAN+rVV10": [-5.07, -4.55]}, "atoms_around_the_adatom_A": "P 0.00 0.00 0.00; Si 0.03 -0.13 -2.26; Si 2.08 0.29 -0.89; Si -0.53 -2.03 -0.90; Si -1.41 1.34 -3.35; Si 1.04 -3.77 -0.88; Si 3.86 -1.18 -0.45; Si 2.72 2.39 -1.87; Si 1.51 -1.54 -3.47"}, "rearranged structure": {"energy_over_the_lowest_site_eV": -0.388, "nearest_neighbours_A": "1 Si at 2.29, 2 Si at 2.31", "height_over_the_clean_slab's_outermost_atom_A": -0.2, "most_displaced_atom_of_the_slab": "Si, by 2.18 Å, with its neighbours 1 Si at 2.34, 1 Si at 2.38, 1 Si at 2.41 Å", "adatom's_Bader_charge_e": -1.38, "adatom's_Hirshfeld_moment_muB": 0.01, "cell's_moment_muB": 1.0, "highest_filled_and_lowest_empty_level_at_the_sampled_k_points_from_the_vacuum_eV": {"r²SCAN+rVV10": [-5.26, -4.55]}, "atoms_around_the_adatom_A": "P 0.00 0.00 0.00; Si 0.97 1.60 -1.32; Si -1.61 -1.05 -1.28; Si 1.76 -1.50 -0.08; Si -0.35 -2.31 -2.77; Si 2.30 0.42 -2.82; Si -2.62 -2.70 0.12; Si 2.78 2.55 -0.16; Si 0.99 -3.49 -1.19; Si -3.10 0.40 -2.46; Si -0.42 3.12 -2.51; Si 3.69 -0.94 -1.50; Si 3.89 -1.28 0.87"}}, "in_the_other_searches": {"PBEsol": {"lowest site": {"nearest_neighbours_A": "1 Si at 2.27, 1 Si at 2.28, 1 Si at 2.31", "size_of_the_adatom's_moment_muB": 0.0}, "saddle of the easiest hop": {"nearest_neighbours_A": "1 Si at 2.13, 1 Si at 2.26", "size_of_the_adatom's_moment_muB": 0.0}}}, "clean_surface": {"band_edges_on_a_Γ_centred_2x2_mesh_from_the_vacuum_eV": {"r²SCAN+rVV10": [-5.36, -4.98], "HSE06+D3(BJ)": [-5.52, -4.79]}, "the_same_at_the_k_points_of_the_adatom's_runs,_which_can_miss_the_edges": {"r²SCAN+rVV10": [-5.35, -4.9], "HSE06+D3(BJ)": [-5.51, -4.7]}}, "free_atom": {"moment_muB": {"r²SCAN+rVV10": 3.0, "rev-vdW-DF2": 3.0, "PBEsol": 3.0, "HSE06+D3(BJ)": 3.0}}, "notes_on_the_results": {"doubts": ["The search in PBEsol ended with a site or path that DFT hadn't converged and that might change a barrier.", "The search in r²SCAN+rVV10 and PBEsol stopped at its limit of paths or time, with rival routes untraced, so a barrier may be too high, and the direction that is called the easiest is only the easiest that was found.", "r²SCAN+rVV10 converged on a lower minimum than the one given, which the search's last paths don't include, so it may have missed a lower site.", "PBEsol converged on a lower minimum than the one given, which the search's last paths don't include, so it may have missed a lower site.", "The search met a structure in which the atom has gone beneath the surface, or displaced or reacted with its atoms, and which is 0.39 eV lower in r²SCAN+rVV10 and 0.24 eV lower in PBEsol. So any barriers are those of a metastable adatom, and the barrier to that structure, which wasn't calculated, may be lower.", "At the saddle of the hop in the easiest direction an atom far from the adatom has moved by 0.8 Å, so its energy probably depends on the cell's size.", "At the other site 2 an atom far from the adatom has moved by 0.8 Å, so its energy probably depends on the cell's size.", "For the lowest site, saddle of the hop in the easiest direction and clean slab, the program warned in HSE06+D3(BJ) that D3's coefficients switch near this geometry, which affects the adsorption energy."]}, "run_times": ["r²SCAN+rVV10 relaxation of a clean slab (72 atoms): 61 s on 16 vCPUs (AMD EPYC).", "search for sites and paths on the learned potential PET-MAD-S v1.6.0 (73 atoms): 744 s on 8 vCPUs (AMD EPYC).", "r²SCAN+rVV10 single points that steer the search in the DFT code, 44 runs (73 atoms): 45 to 474 s each on 16 vCPUs (AMD EPYC, AMD EPYC 9755, Intel Xeon, Intel Xeon 6975P-C, Intel Xeon Platinum 8175M).", "search for sites and paths on the learned potential PET-MAD-S v1.6.0, corrected to the DFT points so far (73 atoms): 1,222 s on 8 vCPUs (AMD EPYC).", "search for sites and paths on the learned potential PET-MAD-S v1.6.0, corrected to the DFT points so far, 21 runs (73 atoms): 1,803 to 12,807 s each on 16 vCPUs (AMD EPYC, Intel Xeon).", "r²SCAN+rVV10 points that settle a minimum, and its search for lower states, in the DFT code, 6 runs (73 atoms): 178 to 1,231 s each on 16 vCPUs (AMD EPYC, Intel Xeon).", "r²SCAN+rVV10 points that settle a saddle, and its search for lower states, in the DFT code, 16 runs (73 atoms): 336 to 1,332 s each on 16 vCPUs (AMD EPYC, Intel Xeon).", "r²SCAN+rVV10 single points that steer the search in the DFT code, 58 runs (73 atoms): 12 to 49 s each on one H100.", "r²SCAN+rVV10 points that settle a saddle, and its search for lower states, in the DFT code, 18 runs (73 atoms): 37 to 224 s each on one H100.", "r²SCAN+rVV10 points that settle a minimum, and its search for lower states, in the DFT code, 7 runs (73 atoms): 35 to 104 s each on one H100.", "r²SCAN+rVV10 single point of a clean slab, with the search for lower states, in the DFT code (72 atoms): 67 s on 16 vCPUs (AMD EPYC).", "r²SCAN+rVV10 states of a free atom in the DFT code (1 atoms): 63 s on 8 vCPUs (AMD EPYC).", "r²SCAN+rVV10 single point of a clean slab, for its band edges, in the DFT code (72 atoms): 7 s on one H100.", "r²SCAN+rVV10 single points for the adatom's vibrations in the DFT code, 2 runs (73 atoms): 20 s each on one H100.", "rev-vdW-DF2 relaxation of a clean slab, 2 runs (72 atoms): 26 to 85 s each on 16 vCPUs (AMD EPYC).", "rev-vdW-DF2 single point of a clean slab, with the search for lower states, in the DFT code (72 atoms): 47 s on 16 vCPUs (AMD EPYC).", "rev-vdW-DF2 states of a free atom in the DFT code (1 atoms): 55 s on 8 vCPUs (AMD EPYC 9755).", "rev-vdW-DF2 points that settle a minimum, and its search for lower states, in the DFT code, 3 runs (73 atoms): 32 to 47 s each on one H100.", "rev-vdW-DF2 points that settle a saddle, and its search for lower states, in the DFT code, 3 runs (73 atoms): 48 to 55 s each on one H100.", "PBEsol relaxation of a clean slab, 2 runs (72 atoms): 13 to 61 s each on 16 vCPUs (AMD EPYC).", "PBEsol single point of a clean slab, with the search for lower states, in the DFT code (72 atoms): 36 s on 16 vCPUs (AMD EPYC).", "PBEsol states of a free atom in the DFT code (1 atoms): 15 s on 8 vCPUs (AMD EPYC).", "PBEsol points that settle a minimum, and its search for lower states, in the DFT code, 6 runs (73 atoms): 36 to 64 s each on one H100.", "PBEsol points that settle a saddle, and its search for lower states, in the DFT code, 21 runs (73 atoms): 31 to 67 s each on one H100.", "PBEsol single points that steer the search in the DFT code, 50 runs (73 atoms): 12 to 25 s each on one H100.", "HSE06+D3(BJ) single point of a clean slab, with the search for lower states, in the DFT code (72 atoms): 26 s on one H100.", "HSE06+D3(BJ) states of a free atom in the DFT code (1 atoms): 77 s on 8 vCPUs (Intel Xeon).", "HSE06+D3(BJ) single point of a clean slab, for its band edges, in the DFT code (72 atoms): 10 s on one H100.", "HSE06+D3(BJ) single points, with the search for lower states, in the DFT code (73 atoms): 50 s on one H100."]}